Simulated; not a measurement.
{"about": "The threshold displacement energy is the least kinetic energy that one atom of a crystal has to be given for a defect to be left behind. It decides which ions and electrons damage the crystal in plasma etching, ion implantation and electron microscopy, and it depends strongly on the direction of the kick.", "case": "Al, bonded to 4 As, in AlAs (zinc blende structure), kicked in one direction (about 3° off [−1 −1 −1], 68° from pointing at a bonded neighbour)", "series": ["Displacing Al, bonded to 4 As, in AlAs (zinc blende structure), as the kick's direction (indexed in cubic axes) changes", "Displacing an atom A, bonded to 4 X, in crystals AX of the zinc blende structure, with the kick's direction fixed (about 3° off [−1 −1 −1], 68° from pointing at a bonded neighbour), as the crystal changes"], "method": "Born–Oppenheimer molecular dynamics in r²SCAN, in VASP (plane waves to 300 eV, the PAW files Al, As, one mean-value k-point, no spin, and Gaussian smearing of 0.1 eV), in a cell of 144 atoms at the lattice constants of r²SCAN. One atom of the relaxed crystal is given the kick, and our own velocity Verlet integrator moves the atoms on VASP's forces. Friction on the half of the atoms that lie farthest from the kick stands in for the rest of the crystal. A trajectory ends once every atom is back on a site of its own element, though not necessarily its first one, or once the damage has stopped changing. What is left is then relaxed, and counts as damage if an atom is still out of place and the cell lies over 0.5 eV above the perfect one. The kick is raised in strides of 20%, or more while no atom gets far, and the first stride that leaves damage is halved. Where an atom first went over 1.8 bonds and came back, at under two thirds of the threshold, the kicks 9.5% on either side are tried too.", "limits": "The nuclei are classical and start at rest, with no thermal or zero-point motion, which would blur the threshold. The electrons stay in their lowest state without spin, so excited states and doping play no part. The cell as a whole is neutral, though a vacancy and an interstitial in it can take opposite charges. Damage counts as lasting if it's still there at the end, however small the barrier to its healing, so much of it may not survive at room temperature. A stronger kick doesn't always leave more damage, and a narrow window of damage can be missed between the kicks that were tried, or below them.", "tests_of_the_method": "The cell's size, the friction and the rules for ending a trajectory were tested without DFT, on 180 thresholds in eight classical models of Si, diamond, SiC, GaN, CdTe, quartz and MgO, against longer runs in cells of about 4,000 atoms with no friction, and with the damage relaxed in both. Of the thresholds for any damage, 60% were the same and 86% within 20%, but 8% differed by over a factor of 1.5, and those for a vacancy and an interstitial did about as well. In the same models a search in steps of 9.5% found a lower window of damage in a tenth of the cases, a median 30% lower. The PAW files' errors at short range are from two free atoms' energy in r²SCAN, in VASP at 400 eV, less that with all electrons, in PySCF. Of 24 relaxed vacancy–interstitial pairs that were drawn at random (in Al2O3, AlN, GaAs, Ge, MgO, Si3N4, SiC, SiGe, SiO2), and run for 0.5 ps at about 250 K, 24 lasted. ", "lab_check": "In tetrahedral semiconductors this method passed its check against measurements. It sets r²SCAN's least threshold for a vacancy and an interstitial, over 10 to 16 directions, against one study's least threshold for each atom, as measured by irradiation with electrons: Si in Si, 10.4 against 12.9 eV (−19%, Loferski and Rappaport, Phys. Rev. 111, 432 (1958)); Ge in Ge, 9.52 against 14.5 eV (−34%, Loferski and Rappaport, Phys. Rev. 111, 432 (1958)); C in diamond, 31.1 against 35 eV (−11%, Phys. Rev. B 14, 3690 (1976)); C in SiC (3C), 18 against 21 eV (−14%, Limoge, C. R. Physique 9, 370 (2008)); As in GaAs, 10.4 against 10 eV (+4%, Barry et al., IEEE Trans. Nucl. Sci. 37, 1726 (1990)); P in InP, 10.4 against 8 eV (+30%, Massarani and Bourgoin, Phys. Rev. B 34, 2470 (1986)); Ga in GaN, 23.7 against 19 eV (+25%, IEEE Trans. Nucl. Sci. (2002)). The median error is 19%, against a pass mark of 25%. Of the 13 pairs whose measured values differ by a factor of 1.5 or more, 11 are in the right order, against a mark of 80%, and the error in their log ratios is 32% of those ratios' size, against a mark of 50%. Our rule for an empty site was changed after InP's first results had been seen. That is 7 of the 14 atoms that were planned, and the rest were left out for their cost and their little use in chips. Indium in InP wasn't among them, as its two measurements disagree (3 to 4 eV, and 6.7), but our 10.4 eV is at least 55% over both, and with 6.7 the pairs' order would just miss its mark. Our damage may be among any element and has to last only a picosecond or less, whereas a measurement is put down to one element, and sees only defects that last far longer.", "crystal_in_r²SCAN": {"name": "AlAs (zinc blende structure)", "axes_in_which_directions_are_indexed_Å": {"a": [5.676, 0.0, 0.0], "b": [0.0, 5.676, 0.0], "c": [0.0, 0.0, 5.676]}, "volume_per_atom_Å³": 22.86, "masses_Da": {"Al": 26.98, "As": 74.92}, "shortest_distance_between_the_supercell's_images_Å": 16.5, "the_struck_atom's_bonds_Å": {"As": [2.46, 2.46, 2.46, 2.46]}, "the_struck_atom's_Bader_charge": 1.98, "mean_Bader_charges": {"Al": 1.98, "As": -1.98}}, "direction": {"name": "about 3° off [−1 −1 −1], 68° from pointing at a bonded neighbour", "unit_vector": [-0.579, -0.539, -0.612], "atoms_near_its_line": [{"element": "As", "ahead_Å": 0.72, "aside_Å": 2.35}, {"element": "As", "ahead_Å": 0.81, "aside_Å": 2.32}, {"element": "As", "ahead_Å": 0.93, "aside_Å": 2.28}, {"element": "Al", "ahead_Å": 3.27, "aside_Å": 2.33}, {"element": "Al", "ahead_Å": 3.38, "aside_Å": 2.16}, {"element": "As", "ahead_Å": 4.1, "aside_Å": 2.32}, {"element": "As", "ahead_Å": 4.19, "aside_Å": 2.14}]}, "threshold_displacement_energy_in_r²SCAN": {"for_any_lasting_damage": {"eV": 8.69, "between_eV": [8.29, 9.09]}, "for_a_vacancy_and_an_interstitial": {"eV": 8.69, "between_eV": [8.29, 9.09]}, "about": "Each is the middle of the two kicks that it lies between. The second needs an empty site: one that is left over when as many sites as possible are each given an atom of their own, within 0.8 of their shortest bond, or 0.65 for an atom of another element that has a nearer site. The second is usually sought up to three times the first, or 153 eV. The first also counts switched bonds and swapped atoms, if they cost over 0.5 eV. Either counts damage among any of the crystal's elements, and not only the struck one."}, "kicks_tried_in_r²SCAN": [{"kick_eV": 6.91, "outcome": "no damage: the crystal healed", "farthest_move_of_the_struck_atom_Å": 3.09, "most_kinetic_energy_of_another_atom_eV": 0.5, "fs": 212, "steps": 60, "drift_in_energy_as_percent_of_the_kick": 0.3}, {"kick_eV": 8.29, "outcome": "no damage: the crystal healed", "farthest_move_of_the_struck_atom_Å": 3.91, "most_kinetic_energy_of_another_atom_eV": 2.4, "fs": 355, "steps": 109, "drift_in_energy_as_percent_of_the_kick": 1.1}, {"kick_eV": 9.09, "outcome": "damage (empty sites: 1 Al; atoms between sites or sharing one: 1 Al)", "farthest_move_of_the_struck_atom_Å": 5.14, "most_kinetic_energy_of_another_atom_eV": 0.5, "stored_energy_eV": 5.43, "fs": 444, "steps": 110, "drift_in_energy_as_percent_of_the_kick": -0.2}, {"kick_eV": 9.95, "outcome": "damage (empty sites: 1 Al; atoms between sites or sharing one: 1 Al)", "farthest_move_of_the_struck_atom_Å": 5.28, "most_kinetic_energy_of_another_atom_eV": 0.5, "stored_energy_eV": 5.43, "fs": 407, "steps": 107, "drift_in_energy_as_percent_of_the_kick": 0.7}], "course_of_the_weakest_damaging_kick_in_r²SCAN": {"kick_eV": 9.09, "columns": ["fs", "the struck atom's distance from its site, Å", "its kinetic energy, eV", "the cell's potential energy, eV"], "rows": [[4.11, 0.33, 8.7, 0.4], [5.53, 0.44, 8.46, 0.64], [8.45, 0.66, 7.93, 1.16], [11.46, 0.89, 7.42, 1.65], [16.17, 1.22, 6.74, 2.28], [24.56, 1.78, 5.59, 3.31], [36.08, 2.44, 3.69, 4.89], [54.34, 3.2, 1.56, 6.39], [83.95, 3.95, 0.61, 7.08], [122.91, 4.75, 0.57, 7.48], [181.35, 4.78, 0.19, 6.81], [273.87, 5.13, 0.04, 7.15], [405.35, 4.71, 0.21, 6.44]], "highest_potential_energy": {"eV": 7.99, "as_percent_of_the_kick": 88, "fs": 142.4, "the_struck_atom's_distance_from_its_site_Å": 5.06}, "most_kinetic_energy_of_another_atom": {"element": "As", "eV": 0.5, "fs": 196.0}, "closest_approaches_Å": {"Al–Al": 2.51, "Al–As": 2.18, "As–As": 3.4}, "error_of_the_PAW_files_for_two_free_atoms_that_close_as_percent_of_the_kick": "No two atoms came within the range that was tested."}, "what_it_leaves_in_r²SCAN": {"kick_eV": 9.09, "the_struck_atom_ends": "between sites, 4.8 Å from its start", "empty_sites": [{"element": "Al", "from_the_struck_atom's_site_Å": 0.0}], "atoms_out_of_place": 1, "those_atoms": [{"atom": "the struck Al (number 0)", "moved_Å": 4.82, "nearest_site": "As", "from_that_site_Å": 2.43, "from_the_nearest_empty_site_or_its_periodic_image_Å": 4.82, "neighbours_Å": [["As", 2.44], ["As", 2.44], ["As", 2.44], ["As", 2.49], ["Al", 3.01], ["Al", 3.01], ["Al", 3.01]]}], "atoms_that_took_a_like_atom's_site": 0, "stored_energy_eV": 5.43, "stored_as_percent_of_the_kick": 60}, "energies_by_method": {"about": "Single points in VASP, without spin, on the r²SCAN structures from the kick of 9.09 eV, each less the perfect cell's energy in the same method. They show how far the methods agree on the energies behind the threshold, and aren't thresholds themselves.", "potential_energy_of_its_highest_frame": {"r²SCAN": {"eV": 7.99}, "PBEsol": {"eV": 6.7, "percent_over_r²SCAN": -16.2}, "RPBE": {"eV": 6.87, "percent_over_r²SCAN": -14.1}, "HSE06": {"eV": 7.99, "percent_over_r²SCAN": 0.0}, "with_other_settings": {"r²SCAN on four k-points": {"eV": 8.01, "percent_over_r²SCAN": 0.2}, "r²SCAN at 500 eV, with the PAW files Al_GW, As_GW": {"eV": 8.01, "percent_over_r²SCAN": 0.2}}, "the_methods_agree_on_its_sign": true}, "energy_stored_in_the_relaxed_damage": {"r²SCAN": {"eV": 5.43}, "PBEsol": {"eV": 4.61, "percent_over_r²SCAN": -15.0}, "RPBE": {"eV": 4.7, "percent_over_r²SCAN": -13.4}, "HSE06": {"eV": 5.48, "percent_over_r²SCAN": 0.9}, "with_other_settings": {"r²SCAN on four k-points": {"eV": 5.44, "percent_over_r²SCAN": 0.3}, "r²SCAN at 500 eV, with the PAW files Al_GW, As_GW": {"eV": 5.47, "percent_over_r²SCAN": 0.8}}, "the_methods_agree_on_its_sign": true}, "spin": "In r²SCAN, a start from parallel moments on the atoms around the damage finds no lower state with spin."}, "projectiles_from_r²SCAN's_threshold_for_any_damage": {"about": "The least energy with which each could hand a free atom of this element 8.69 eV, in one head-on collision. These aren't a real ion's thresholds: it loses energy on its way in and pushes on several atoms at once, but in a compound can hand on more by way of another element's atom.", "ions_eV": {"H": 62.6, "He": 19.3, "B": 10.6, "F": 8.96, "Ar": 9.03, "As": 11.2, "Xe": 15.4}, "electron_keV": 97.5}, "structures": {"about": "Lengths are in Å, positions are Cartesian, and atoms are counted from 0.", "primitive_cell": {"symbols": ["Al", "As"], "cell": [[0.0, 2.8381, 2.8381], [2.8381, 0.0, 2.8381], [2.8381, 2.8381, 0.0]], "positions": [[0.0, 0.0, 0.0], [1.4191, 1.4191, 1.4191]]}, "struck_atom_of_the_primitive_cell": 0, "supercell_in_primitive_vectors": [[-5, 2, 2], [-2, 5, -1], [2, 1, -5]], "struck_atom_of_the_supercell": {"number": 0, "starts_at": [14.191, -11.352, -2.838]}, "supercell_after_the_kick_of_9.09_eV": {"symbols": ["Al", "As", "Al", "As", "Al", "As", "Al", "As", "Al", "As", "Al", "As", "Al", "As", "Al", "As", "Al", "As", "Al", "As", "Al", "As", "Al", "As", "Al", "As", "Al", "As", "Al", "As", "Al", "As", "Al", "As", "Al", "As", "Al", "As", "Al", "As", "Al", "As", "Al", "As", "Al", "As", "Al", "As", "Al", "As", "Al", "As", "Al", "As", "Al", "As", "Al", "As", "Al", "As", "Al", "As", "Al", "As", "Al", "As", "Al", "As", "Al", "As", "Al", "As", "Al", "As", "Al", "As", "Al", "As", "Al", "As", "Al", "As", "Al", "As", "Al", "As", "Al", "As", "Al", "As", "Al", "As", "Al", "As", "Al", "As", "Al", "As", "Al", "As", "Al", "As", "Al", "As", "Al", "As", "Al", "As", "Al", "As", "Al", "As", "Al", "As", "Al", "As", "Al", "As", "Al", "As", "Al", "As", "Al", "As", "Al", "As", "Al", "As", "Al", "As", "Al", "As", "Al", "As", "Al", "As", "Al", "As", "Al", "As", "Al", "As", "Al", "As"], "cell": [[11.3525, -8.5144, -8.5144], [11.3525, -8.5144, 8.5144], [-11.3525, -8.5144, 8.5144]], "positions": [[11.41, -14.14, -5.62], [15.49, -10.05, -1.53], [14.11, -14.11, -0.05], [15.61, -12.76, 1.39], [14.19, -17.02, 2.84], [15.62, -15.61, 4.25], [17.01, -14.16, 2.81], [18.44, -12.77, 4.26], [14.18, -19.86, 5.68], [15.62, -18.45, 7.09], [8.52, -8.47, -5.68], [9.94, -7.09, -4.25], [8.47, -11.26, -2.74], [10.0, -9.93, -1.42], [11.43, -8.56, -2.92], [12.78, -7.13, -1.42], [8.52, -14.2, 0.04], [9.94, -12.76, 1.42], [11.43, -11.44, -0.05], [12.78, -9.94, 1.39], [8.49, -17.05, 2.86], [9.93, -15.61, 4.25], [11.35, -14.19, 2.83], [12.78, -12.77, 4.25], [14.19, -11.35, 2.8], [15.6, -9.93, 4.25], [8.48, -19.87, 5.67], [9.94, -18.45, 7.1], [11.34, -17.03, 5.66], [12.79, -15.63, 7.07], [14.2, -14.18, 5.65], [15.62, -12.79, 7.1], [8.49, -22.68, 8.49], [9.93, -21.29, 9.93], [5.68, -8.5, -2.84], [7.12, -7.1, -1.42], [2.83, -14.19, 0.01], [4.27, -12.78, 1.42], [5.68, -11.35, 0.01], [7.11, -9.94, 1.41], [8.55, -8.52, -0.01], [9.95, -7.1, 1.42], [2.76, -17.08, 2.92], [4.26, -15.64, 4.27], [5.66, -14.22, 2.86], [7.09, -12.77, 4.26], [8.52, -11.36, 2.84], [9.94, -9.93, 4.25], [11.37, -8.53, 2.81], [12.76, -7.1, 4.26], [5.6, -17.1, 5.76], [7.09, -15.59, 7.09], [8.51, -14.19, 5.66], [9.92, -12.74, 7.07], [11.37, -11.34, 5.65], [12.76, -9.92, 7.1], [5.6, -19.78, 8.44], [7.09, -18.45, 9.95], [8.43, -17.09, 8.45], [9.97, -15.58, 9.97], [-0.01, -11.37, 0.0], [1.44, -9.95, 1.4], [2.86, -8.52, -0.01], [4.28, -7.12, 1.4], [5.71, -5.68, 0.01], [7.1, -4.25, 1.43], [0.0, -14.2, 2.84], [1.43, -12.78, 4.26], [2.85, -11.38, 2.85], [4.26, -9.93, 4.24], [5.71, -8.51, 2.84], [7.1, -7.09, 4.27], [2.84, -14.23, 5.68], [4.25, -12.77, 7.09], [5.67, -11.36, 5.68], [7.08, -9.92, 7.09], [8.52, -8.51, 5.67], [9.93, -7.08, 7.09], [2.92, -17.1, 8.45], [4.23, -15.61, 9.93], [5.65, -14.2, 8.52], [7.07, -12.75, 9.92], [8.5, -11.33, 8.5], [9.91, -9.91, 9.91], [5.65, -17.02, 11.34], [7.07, -15.63, 12.8], [0.03, -5.64, -0.12], [1.44, -4.24, 1.44], [2.94, -2.74, -0.05], [4.26, -1.42, 1.48], [-2.84, -11.37, 2.84], [-1.43, -9.95, 4.29], [0.03, -8.63, 2.87], [1.44, -7.07, 4.28], [3.09, -5.61, 2.91], [4.14, -4.1, 4.41], [-2.83, -14.19, 5.67], [-1.41, -12.78, 7.1], [0.02, -11.38, 5.69], [1.41, -9.93, 7.11], [2.94, -8.57, 5.77], [4.26, -7.03, 7.1], [5.63, -5.6, 5.59], [7.07, -4.24, 7.1], [0.02, -14.22, 8.5], [1.41, -12.77, 9.93], [2.84, -11.36, 8.52], [4.26, -9.92, 9.93], [5.66, -8.49, 8.5], [7.09, -7.08, 9.93], [2.83, -14.19, 11.35], [4.25, -12.77, 12.78], [5.66, -11.34, 11.36], [7.1, -9.93, 12.76], [2.84, -17.02, 14.19], [4.26, -15.61, 15.62], [0.0, 0.04, 0.01], [1.43, 1.42, 1.43], [-2.95, -5.64, 2.87], [-1.4, -4.24, 4.28], [0.06, -2.58, 2.9], [1.57, -1.54, 4.41], [-5.68, -11.35, 5.67], [-4.27, -9.94, 7.11], [-2.85, -8.53, 5.7], [-1.44, -7.12, 7.12], [0.06, -5.61, 5.94], [1.57, -4.1, 6.97], [-2.83, -11.36, 8.52], [-1.43, -9.94, 9.95], [0.0, -8.51, 8.56], [1.43, -7.08, 9.94], [-2.84, -14.2, 11.35], [-1.43, -12.76, 12.78], [-0.01, -11.36, 11.36], [1.42, -9.93, 12.77], [-0.01, -14.19, 14.18], [1.42, -12.77, 15.61], [-5.7, -5.67, 5.69], [-4.25, -4.27, 7.1], [-5.69, -8.53, 8.54], [-4.27, -7.1, 9.95], [-5.72, -11.44, 11.43], [-4.29, -9.93, 12.78]]}}, "run_times": ["r²SCAN relaxation of the crystal's own cell in VASP (2 atoms): 82 s on 16 vCPUs (AMD EPYC).", "r²SCAN relaxation in VASP (144 atoms): 233 s on 32 vCPUs (Intel Xeon).", "a leg of a r²SCAN trajectory in VASP, 5 runs (144 atoms): 723 to 3,665 s each on 32 vCPUs (AMD EPYC, Intel Xeon).", "r²SCAN relaxation after a trajectory, in VASP, 2 runs (144 atoms): 262 to 475 s each on 32 vCPUs (AMD EPYC).", "single points in VASP (r²SCAN, PBEsol, RPBE), 3 runs (144 atoms): 103 to 139 s each on 32 vCPUs (AMD EPYC).", "single point in VASP (r²SCAN), 7 runs (144 atoms): 177 to 368 s each on 32 vCPUs (AMD EPYC, Intel Xeon).", "single points in VASP (r²SCAN, HSE06), 3 runs (144 atoms): 1,005 to 1,140 s each on 32 vCPUs (AMD EPYC).", "r²SCAN single point in VASP, with Bader's charges by critic2 (144 atoms): 220 s on 32 vCPUs (AMD EPYC)."]}